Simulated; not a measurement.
{"material": "NiZn on Si(001)", "family": "metallic compounds on silicon and germanium", "design": {"semiconductor": "Si", "face": "(001)", "contact": "NiZn"}, "name": "NiZn on Si(001)", "semiconductor": "Si", "semiconductor_face": "(001)", "contact": "NiZn", "contact_structure": "relaxed from COD 1538139", "contact_space_group": "P4/mmm", "spin": "none, so any magnetic order is left out", "terminating_element": null, "segregated_element": null, "method": "Periodic cells of alternating semiconductor and contact, each with two interfaces and its own orientation of the contact, which takes the strain. The learned potential PET-MAD chose each cell's endings and arrangement. Our DFT code then relaxed all but the semiconductor's middle in r²SCAN (PAW, 480 eV). A barrier joins r²SCAN's Fermi level to the bulk's HSE06 band edges through the electrostatic potential in that middle, with spin–orbit coupling in the valence edge. It and the interface energy are means of the cell's two interfaces. The interface energy is against the bulk semiconductor and the strained contact, whose strain energy is the learned potential's, at the chemical potentials given, and against the pure element for any added atoms. A relaxation has settled once its forces are under 0.12 eV/Å and the next step promises under 0.03 eV, or once they are under 0.35 eV/Å and two steps have gained under 0.03 eV.", "check_against_measurements": {"summary": "This method failed its comparison with measurements on such contacts. Against published barriers of 12 compound contacts on Si and Ge, half of them sputtered nitrides and most with one reading, it was 0.30 eV off (root mean square). The difference between two contacts was 0.36 eV off, which is worse than the 0.26 eV of predicting none, and had the right sign in only 7 of 18 pairs that differ by 0.2 eV or more. Three of the nitrides, including the worst miss, had an amorphous layer at the interface, which the calculation lacks, but it fails without them too. SiGe and interface energies are unchecked. So these values are this method's, and aren't known to be a real contact's.", "properties": {}}, "notes": ["every interface is clean and at 0 K; the search lets the outer 3 to 4 Å of each crystal mix, which for a reactive metal can take up most or all of the contact, as that may be only 11 Å thick", "the search is short and can miss the lowest arrangement, and the barriers have no image lowering or band bending", "the k-mesh is shifted to leave out the zone's centre, so states at a band's very edge aren't sampled; a negative barrier means that the Fermi level lies in the band, and its size is rough", "VASP supplied the band edges' small steps from the k-mesh to the true extrema, and the spin–orbit shift"], "caution": "Some of these results are doubtful; see the notes after them.", "electron_barrier_eV": 0.55, "hole_barrier_eV": 0.57, "hse06_band_gap_eV": 1.12, "interface_energy_J_per_m2": 0.13, "values_are": "means over the cells", "cells_without_a_result": 0, "barrier_standard_error_eV": 0.07, "barrier_standard_error_is": "from the 0.14 eV by which such a contact's cells usually scatter", "chemical_potentials_against_the_elements_eV": {"Si": 0.0, "Ni": -0.25, "Zn": -0.25}, "cells": [{"contact_face": "(001)", "contact_strains_percent": [1.1, 1.1], "area_angstrom2": 59.2, "formula": "Ni43Si77Zn32", "electron_barrier_eV": 0.51, "hole_barrier_eV": 0.6, "interface_energy_J_per_m2": 0.03, "rough_electron_barriers_at_the_semiconductors_upper_and_lower_faces_from_the_field_in_its_middle_eV": [0.45, 0.58], "k_mesh": [4, 4, 1], "largest_force_eV_per_angstrom": 0.038, "relaxation_settled": true, "thickest_mixed_layer_angstrom": 1.7, "contact_atoms": 75, "contact_atoms_over_3.6_angstrom_from_the_semiconductors": 39, "structure_from_the_learned_potential": {"lattice_angstrom": [[7.693, 0.0, 0.0], [0.0, 7.693, 0.0], [3.783, -0.108, 39.594]], "species": ["Ni", "Ni", "Ni", "Ni", "Ni", "Ni", "Ni", "Ni", "Zn", "Zn", "Zn", "Zn", "Zn", "Zn", "Zn", "Zn", "Ni", "Ni", "Ni", "Ni", "Ni", "Ni", "Si", "Si", "Si", "Si", "Ni", "Ni", "Ni", "Ni", "Si", "Si", "Si", "Si", "Si", "Si", "Si", "Si", "Si", "Si", "Si", "Si", "Si", "Si", "Si", "Si", "Si", "Si", "Si", "Si", "Si", "Si", "Si", "Si", "Si", "Si", "Si", "Si", "Si", "Si", "Si", "Si", "Si", "Si", "Si", "Si", "Si", "Si", "Si", "Si", "Si", "Si", "Si", "Si", "Si", "Si", "Si", "Si", "Si", "Si", "Si", "Si", "Si", "Si", "Si", "Si", "Si", "Si", "Si", "Si", "Si", "Si", "Si", "Si", "Si", "Si", "Si", "Si", "Ni", "Si", "Ni", "Ni", "Ni", "Si", "Si", "Si", "Ni", "Ni", "Si", "Ni", "Ni", "Ni", "Zn", "Zn", "Zn", "Zn", "Zn", "Zn", "Zn", "Zn", "Ni", "Ni", "Ni", "Ni", "Ni", "Ni", "Ni", "Ni", "Zn", "Zn", "Zn", "Zn", "Zn", "Zn", "Zn", "Zn", "Ni", "Ni", "Ni", "Ni", "Ni", "Ni", "Ni", "Ni", "Zn", "Zn", "Zn", "Zn", "Zn", "Zn", "Zn", "Zn"], "cartesian_positions_angstrom": [[5.779, 5.789, -17.437], [5.765, 1.943, -17.437], [3.844, 3.858, -17.358], [3.843, 0.029, -17.358], [-0.001, 3.874, -17.35], [-0.002, 0.012, -17.352], [1.926, 1.945, -17.284], [1.908, 5.792, -17.275], [5.763, 3.864, -15.9], [5.763, 0.019, -15.9], [1.921, 0.028, -15.781], [1.922, 3.869, -15.78], [3.909, 5.789, -15.756], [3.908, 1.942, -15.739], [7.634, 1.942, -15.73], [7.632, 5.788, -15.715], [1.954, 5.801, -14.302], [1.943, 1.955, -14.294], [4.274, 7.696, -13.946], [4.274, 3.856, -13.946], [7.204, 7.701, -13.93], [7.204, 3.854, -13.93], [5.749, 5.777, -13.673], [5.749, 1.93, -13.67], [1.898, 3.877, -13.072], [1.898, 0.026, -13.072], [0.29, 5.778, -12.48], [0.279, 1.931, -12.477], [3.583, 1.926, -12.464], [3.576, 5.773, -12.46], [4.554, 7.698, -11.579], [4.554, 3.853, -11.578], [6.992, 7.7, -11.576], [6.992, 3.856, -11.576], [7.687, 5.778, -10.223], [7.686, 1.931, -10.222], [3.862, 1.929, -10.215], [3.861, 5.776, -10.214], [1.925, 1.927, -8.875], [1.925, 5.773, -8.874], [5.775, 1.93, -8.851], [5.776, 5.777, -8.852], [1.924, 3.85, -7.493], [1.924, 7.696, -7.494], [5.773, 3.853, -7.48], [5.773, 7.7, -7.48], [3.848, 3.847, -6.124], [3.848, 0.001, -6.124], [0.002, 3.847, -6.123], [0.002, 0.001, -6.123], [3.846, 5.77, -4.76], [3.846, 1.923, -4.76], [0.0, 5.77, -4.76], [0.0, 1.923, -4.76], [5.77, 1.923, -3.4], [5.77, 5.77, -3.4], [1.923, 1.923, -3.4], [1.923, 5.77, -3.4], [5.77, 3.846, -2.04], [5.77, 7.693, -2.04], [1.923, 3.846, -2.04], [1.923, 7.693, -2.04], [0.0, 0.0, -0.68], [0.0, 3.846, -0.68], [3.846, 0.0, -0.68], [3.846, 3.846, -0.68], [0.0, 1.923, 0.68], [0.0, 5.77, 0.68], [3.846, 1.923, 0.68], [3.846, 5.77, 0.68], [1.923, 5.77, 2.04], [1.923, 1.923, 2.04], [5.77, 5.77, 2.04], [5.77, 1.923, 2.04], [1.923, 7.693, 3.4], [1.923, 3.846, 3.4], [5.77, 7.693, 3.4], [5.77, 3.846, 3.4], [3.846, 3.846, 4.76], [3.846, 0.0, 4.76], [0.0, 3.846, 4.76], [0.0, 0.0, 4.76], [3.857, 5.768, 6.127], [3.81, 1.92, 6.122], [7.717, 5.773, 6.143], [7.695, 1.92, 6.101], [5.767, 1.914, 7.424], [5.774, 5.794, 7.5], [1.886, 1.897, 7.51], [1.958, 5.758, 7.523], [5.745, 3.82, 8.78], [5.787, 0.051, 8.834], [1.894, 3.825, 8.868], [1.955, 7.665, 8.896], [3.798, 3.072, 10.135], [3.93, 0.646, 10.157], [0.0, 0.164, 10.231], [7.658, 3.44, 10.246], [5.571, 4.126, 11.0], [7.058, 5.786, 11.211], [2.0, 3.92, 11.266], [2.148, 7.434, 11.342], [0.417, 1.803, 11.678], [3.749, 5.689, 11.704], [2.625, 1.83, 12.204], [5.912, 2.067, 12.286], [4.372, 0.317, 12.405], [7.54, 3.996, 12.669], [1.464, 5.68, 12.715], [7.548, 7.395, 12.719], [4.013, 3.53, 12.735], [5.621, 5.711, 12.936], [7.672, 1.848, 14.264], [1.877, 3.68, 14.308], [1.874, 7.685, 14.318], [3.71, 5.694, 14.373], [5.714, 7.649, 14.442], [5.734, 3.735, 14.469], [3.837, 1.801, 14.507], [7.526, 5.687, 14.587], [1.88, 5.691, 15.947], [3.758, 3.78, 15.957], [7.651, 7.694, 15.964], [7.672, 3.683, 15.969], [3.754, 7.578, 15.981], [1.825, 1.832, 15.997], [5.601, 5.69, 15.999], [5.77, 1.831, 16.039], [1.851, 7.597, 17.556], [7.624, 5.687, 17.483], [1.862, 3.771, 17.551], [7.646, 1.839, 17.61], [5.705, 7.602, 17.545], [3.746, 5.677, 17.583], [5.705, 3.766, 17.535], [3.78, 1.84, 17.518], [7.618, 7.579, 19.112], [5.717, 5.681, 19.092], [7.62, 3.788, 19.109], [5.688, 1.838, 19.105], [3.787, 7.62, 19.108], [1.826, 5.681, 19.127], [3.79, 3.743, 19.111], [1.885, 1.836, 19.119], [1.858, 7.606, 20.653], [7.59, 5.683, 20.697], [1.858, 3.758, 20.652], [7.601, 1.838, 20.656], [5.701, 7.604, 20.691], [3.809, 5.682, 20.658], [5.703, 3.764, 20.692], [3.812, 1.836, 20.692]]}, "structure_relaxed_in_r2scan": {"lattice_angstrom": [[7.693, 0.0, 0.0], [0.0, 7.693, 0.0], [3.776, -0.096, 39.588]], "species": ["Ni", "Ni", "Ni", "Ni", "Ni", "Ni", "Ni", "Ni", "Zn", "Zn", "Zn", "Zn", "Zn", "Zn", "Zn", "Zn", "Ni", "Ni", "Ni", "Ni", "Ni", "Ni", "Si", "Si", "Si", "Si", "Ni", "Ni", "Ni", "Ni", "Si", "Si", "Si", "Si", "Si", "Si", "Si", "Si", "Si", "Si", "Si", "Si", "Si", "Si", "Si", "Si", "Si", "Si", "Si", "Si", "Si", "Si", "Si", "Si", "Si", "Si", "Si", "Si", "Si", "Si", "Si", "Si", "Si", "Si", "Si", "Si", "Si", "Si", "Si", "Si", "Si", "Si", "Si", "Si", "Si", "Si", "Si", "Si", "Si", "Si", "Si", "Si", "Si", "Si", "Si", "Si", "Si", "Si", "Si", "Si", "Si", "Si", "Si", "Si", "Si", "Si", "Si", "Si", "Ni", "Si", "Ni", "Ni", "Ni", "Si", "Si", "Si", "Ni", "Ni", "Si", "Ni", "Ni", "Ni", "Zn", "Zn", "Zn", "Zn", "Zn", "Zn", "Zn", "Zn", "Ni", "Ni", "Ni", "Ni", "Ni", "Ni", "Ni", "Ni", "Zn", "Zn", "Zn", "Zn", "Zn", "Zn", "Zn", "Zn", "Ni", "Ni", "Ni", "Ni", "Ni", "Ni", "Ni", "Ni", "Zn", "Zn", "Zn", "Zn", "Zn", "Zn", "Zn", "Zn"], "cartesian_positions_angstrom": [[5.777, 5.78, -17.409], [5.763, 1.939, -17.408], [3.84, 3.849, -17.343], [3.834, 0.023, -17.346], [0.005, 3.867, -17.335], [0.006, 0.007, -17.34], [1.934, 1.938, -17.295], [1.914, 5.783, -17.281], [5.767, 3.859, -15.88], [5.765, 0.014, -15.885], [1.922, 0.019, -15.759], [1.925, 3.858, -15.761], [3.897, 5.784, -15.736], [3.896, 1.932, -15.713], [7.646, 1.934, -15.724], [7.642, 5.787, -15.71], [1.935, 5.786, -14.294], [1.924, 1.939, -14.285], [4.28, 7.696, -13.941], [4.278, 3.859, -13.942], [7.236, 7.704, -13.94], [7.243, 3.86, -13.941], [5.757, 5.779, -13.669], [5.762, 1.935, -13.664], [1.918, 3.864, -13.061], [1.917, 0.012, -13.054], [0.294, 5.781, -12.479], [0.276, 1.933, -12.481], [3.567, 1.93, -12.478], [3.558, 5.776, -12.47], [4.546, 7.698, -11.584], [4.547, 3.855, -11.587], [6.984, 7.701, -11.591], [6.984, 3.856, -11.592], [7.693, 5.776, -10.228], [7.692, 1.931, -10.228], [3.846, 1.93, -10.223], [3.845, 5.776, -10.219], [1.922, 1.927, -8.872], [1.921, 5.772, -8.869], [5.771, 1.929, -8.865], [5.771, 5.775, -8.864], [1.923, 3.848, -7.494], [1.923, 7.696, -7.495], [5.771, 3.851, -7.494], [5.771, 7.698, -7.495], [3.848, 3.847, -6.128], [3.848, 0.001, -6.128], [-0.001, 3.847, -6.127], [-0.001, 0.001, -6.128], [3.846, 5.77, -4.76], [3.846, 1.923, -4.76], [0.0, 5.77, -4.76], [0.0, 1.923, -4.76], [5.77, 1.923, -3.4], [5.77, 5.77, -3.4], [1.923, 1.923, -3.4], [1.923, 5.77, -3.4], [5.77, 3.846, -2.04], [5.77, 7.693, -2.04], [1.923, 3.846, -2.04], [1.923, 7.693, -2.04], [0.0, 0.0, -0.68], [0.0, 3.846, -0.68], [3.846, 0.0, -0.68], [3.846, 3.846, -0.68], [0.0, 1.923, 0.68], [0.0, 5.77, 0.68], [3.846, 1.923, 0.68], [3.846, 5.77, 0.68], [1.923, 5.77, 2.04], [1.923, 1.923, 2.04], [5.77, 5.77, 2.04], [5.77, 1.923, 2.04], [1.923, 7.693, 3.4], [1.923, 3.846, 3.4], [5.77, 7.693, 3.4], [5.77, 3.846, 3.4], [3.846, 3.846, 4.76], [3.846, 0.0, 4.76], [0.0, 3.846, 4.76], [0.0, 0.0, 4.76], [3.861, 5.768, 6.129], [3.805, 1.919, 6.127], [7.714, 5.776, 6.147], [7.703, 1.922, 6.104], [5.768, 1.91, 7.419], [5.776, 5.794, 7.508], [1.886, 1.894, 7.527], [1.96, 5.761, 7.521], [5.754, 3.814, 8.783], [5.802, 0.057, 8.848], [1.891, 3.833, 8.87], [1.965, 7.657, 8.904], [3.804, 3.075, 10.096], [3.937, 0.664, 10.159], [0.016, 0.146, 10.25], [7.658, 3.418, 10.258], [5.557, 4.116, 11.007], [7.039, 5.772, 11.218], [2.018, 3.892, 11.265], [2.164, 7.442, 11.341], [0.432, 1.791, 11.703], [3.766, 5.689, 11.679], [2.653, 1.825, 12.217], [5.905, 2.084, 12.292], [4.412, 0.274, 12.385], [7.529, 4.005, 12.658], [1.494, 5.676, 12.692], [7.512, 7.389, 12.695], [4.009, 3.575, 12.768], [5.619, 5.708, 12.944], [7.664, 1.846, 14.279], [1.866, 3.691, 14.297], [1.848, 7.68, 14.309], [3.696, 5.707, 14.37], [5.708, 7.635, 14.452], [5.74, 3.736, 14.466], [3.825, 1.797, 14.495], [7.538, 5.693, 14.574], [1.864, 5.69, 15.956], [3.753, 3.782, 15.946], [7.644, 7.689, 15.975], [7.67, 3.695, 15.962], [3.744, 7.583, 15.982], [1.829, 1.841, 15.989], [5.606, 5.681, 15.997], [5.756, 1.835, 16.02], [1.849, 7.606, 17.558], [7.612, 5.685, 17.492], [1.859, 3.768, 17.55], [7.632, 1.845, 17.607], [5.693, 7.607, 17.549], [3.749, 5.681, 17.584], [5.701, 3.76, 17.543], [3.785, 1.844, 17.53], [7.614, 7.584, 19.106], [5.712, 5.683, 19.097], [7.618, 3.79, 19.11], [5.686, 1.839, 19.118], [3.776, 7.623, 19.112], [1.824, 5.686, 19.118], [3.782, 3.753, 19.111], [1.877, 1.84, 19.114], [1.85, 7.61, 20.659], [7.596, 5.686, 20.696], [1.855, 3.764, 20.655], [7.61, 1.84, 20.656], [5.695, 7.604, 20.685], [3.794, 5.687, 20.661], [5.698, 3.768, 20.686], [3.794, 1.842, 20.693]]}}, {"contact_face": "(101)", "contact_strains_percent": [1.1, -2.3], "area_angstrom2": 44.4, "formula": "Ni30Si54Zn22", "electron_barrier_eV": 0.57, "hole_barrier_eV": 0.55, "interface_energy_J_per_m2": 0.03, "rough_electron_barriers_at_the_semiconductors_upper_and_lower_faces_from_the_field_in_its_middle_eV": [0.49, 0.65], "depth_of_the_deepest_atom_whose_bonding_differs_from_the_bulks_angstrom": 4.0, "k_mesh": [6, 4, 1], "largest_force_eV_per_angstrom": 0.087, "relaxation_settled": true, "thickest_mixed_layer_angstrom": 2.0, "contact_atoms": 52, "contact_atoms_over_3.6_angstrom_from_the_semiconductors": 24, "structure_from_the_learned_potential": {"lattice_angstrom": [[3.846, 3.846, 0.0], [-7.693, 3.846, 0.0], [-2.27, -0.054, 36.542]], "species": ["Zn", "Zn", "Zn", "Zn", "Ni", "Ni", "Ni", "Ni", "Si", "Si", "Ni", "Ni", "Si", "Zn", "Ni", "Ni", "Ni", "Si", "Si", "Si", "Si", "Si", "Si", "Si", "Si", "Si", "Si", "Si", "Si", "Si", "Si", "Si", "Si", "Si", "Si", "Si", "Si", "Si", "Si", "Si", "Si", "Si", "Si", "Si", "Si", "Si", "Si", "Si", "Si", "Si", "Si", "Si", "Si", "Si", "Si", "Si", "Si", "Si", "Si", "Si", "Si", "Si", "Si", "Si", "Ni", "Si", "Ni", "Ni", "Zn", "Ni", "Si", "Ni", "Si", "Si", "Ni", "Ni", "Ni", "Ni", "Zn", "Zn", "Zn", "Zn", "Ni", "Zn", "Ni", "Zn", "Ni", "Zn", "Ni", "Zn", "Ni", "Zn", "Ni", "Zn", "Ni", "Zn", "Ni", "Zn", "Ni", "Zn", "Ni", "Zn", "Ni", "Zn", "Ni", "Zn"], "cartesian_positions_angstrom": [[-0.145, 2.427, -14.358], [1.787, 4.32, -14.291], [-4.97, 3.326, -14.044], [-3.022, 5.35, -14.02], [-7.357, 3.884, -14.169], [-0.607, 4.784, -14.108], [-5.451, 5.73, -14.045], [-2.53, 2.923, -14.027], [-3.393, 1.807, -12.262], [-6.391, 4.685, -12.198], [0.819, 3.293, -12.199], [-1.018, 1.477, -12.236], [-1.51, 3.875, -12.145], [-4.41, 6.738, -12.054], [-3.888, 4.192, -11.987], [-1.98, 6.25, -11.392], [-0.214, 4.648, -10.336], [0.002, 2.306, -10.253], [-3.866, 3.005, -10.062], [-3.849, 5.412, -10.025], [-1.963, 1.937, -8.961], [-1.855, 5.743, -8.859], [1.855, 1.915, -8.819], [1.913, 3.87, -7.525], [-1.874, 3.804, -7.478], [-5.793, 3.83, -7.47], [-3.838, 3.85, -6.133], [3.824, 3.846, -6.123], [0.025, 3.846, -6.115], [-3.846, 5.77, -4.76], [0.0, 1.923, -4.76], [0.0, 5.77, -4.76], [-1.923, 1.923, -3.4], [-1.923, 5.77, -3.4], [1.923, 1.923, -3.4], [-1.923, 3.846, -2.04], [-5.77, 3.846, -2.04], [1.923, 3.846, -2.04], [3.846, 3.846, -0.68], [0.0, 3.846, -0.68], [-3.846, 3.846, -0.68], [0.0, 1.923, 0.68], [0.0, 5.77, 0.68], [-3.846, 5.77, 0.68], [-1.923, 5.77, 2.04], [1.923, 1.923, 2.04], [-1.923, 1.923, 2.04], [-5.77, 3.846, 3.4], [1.923, 3.846, 3.4], [-1.923, 3.846, 3.4], [0.0, 3.846, 4.76], [-3.846, 3.846, 4.76], [0.0, 0.0, 4.76], [-0.024, 5.769, 6.131], [-3.893, 5.772, 6.122], [0.059, 1.921, 6.116], [-1.874, 1.952, 7.401], [-1.998, 5.78, 7.466], [-5.766, 5.752, 7.59], [-1.934, 3.837, 8.792], [2.07, 3.95, 8.815], [-5.741, 3.786, 8.942], [-0.015, 4.344, 10.009], [-3.769, 3.112, 10.047], [1.324, 2.307, 10.214], [0.058, 0.196, 10.308], [-1.981, 3.853, 11.506], [-0.068, 5.687, 11.892], [-4.466, 4.459, 12.038], [2.843, 3.078, 12.14], [0.43, 3.308, 12.171], [0.778, 1.03, 12.278], [-2.532, 6.238, 12.246], [-1.533, 1.576, 12.234], [1.27, 4.429, 14.006], [-5.452, 3.43, 14.098], [-0.592, 2.486, 14.114], [-3.507, 5.4, 14.177], [-3.033, 3.013, 13.984], [-1.127, 4.861, 14.016], [1.833, 1.997, 14.296], [3.699, 3.918, 14.353], [0.974, 0.909, 16.364], [-2.397, 6.197, 16.231], [-1.933, 3.788, 16.056], [-1.452, 1.374, 16.19], [2.891, 2.81, 16.382], [-4.33, 4.259, 16.221], [-0.006, 5.724, 16.046], [0.494, 3.323, 16.191], [-0.33, 2.203, 18.246], [-3.684, 7.483, 18.4], [-3.213, 5.077, 18.295], [-2.742, 2.678, 18.13], [1.592, 4.113, 18.273], [-5.614, 5.551, 18.406], [-5.135, 3.157, 18.298], [-0.816, 4.613, 18.12], [-1.614, 3.5, 20.151], [-1.12, 1.087, 20.318], [-4.489, 6.352, 20.453], [-4.012, 3.95, 20.356], [0.297, 5.397, 20.176], [0.779, 2.98, 20.337], [-6.406, 4.431, 20.469], [-2.085, 5.888, 20.366]]}, "structure_relaxed_in_r2scan": {"lattice_angstrom": [[3.846, 3.846, 0.0], [-7.693, 3.846, 0.0], [-2.317, 0.015, 36.542]], "species": ["Zn", "Zn", "Zn", "Zn", "Ni", "Ni", "Ni", "Ni", "Si", "Si", "Ni", "Ni", "Si", "Zn", "Ni", "Ni", "Ni", "Si", "Si", "Si", "Si", "Si", "Si", "Si", "Si", "Si", "Si", "Si", "Si", "Si", "Si", "Si", "Si", "Si", "Si", "Si", "Si", "Si", "Si", "Si", "Si", "Si", "Si", "Si", "Si", "Si", "Si", "Si", "Si", "Si", "Si", "Si", "Si", "Si", "Si", "Si", "Si", "Si", "Si", "Si", "Si", "Si", "Si", "Si", "Ni", "Si", "Ni", "Ni", "Zn", "Ni", "Si", "Ni", "Si", "Si", "Ni", "Ni", "Ni", "Ni", "Zn", "Zn", "Zn", "Zn", "Ni", "Zn", "Ni", "Zn", "Ni", "Zn", "Ni", "Zn", "Ni", "Zn", "Ni", "Zn", "Ni", "Zn", "Ni", "Zn", "Ni", "Zn", "Ni", "Zn", "Ni", "Zn", "Ni", "Zn"], "cartesian_positions_angstrom": [[-0.117, 2.408, -14.387], [1.804, 4.294, -14.31], [-4.949, 3.298, -14.005], [-2.999, 5.322, -13.969], [-7.343, 3.861, -14.188], [-0.582, 4.76, -14.069], [-5.431, 5.703, -14.036], [-2.502, 2.897, -14.007], [-3.355, 1.805, -12.214], [-6.386, 4.647, -12.201], [0.8, 3.302, -12.22], [-0.987, 1.475, -12.281], [-1.516, 3.882, -12.129], [-4.41, 6.719, -12.056], [-3.894, 4.161, -11.944], [-1.999, 6.216, -11.334], [-0.26, 4.606, -10.316], [-0.018, 2.266, -10.285], [-3.884, 2.979, -10.009], [-3.856, 5.392, -9.996], [-1.955, 1.944, -8.946], [-1.883, 5.778, -8.84], [1.834, 1.921, -8.84], [1.904, 3.87, -7.528], [-1.87, 3.822, -7.484], [-5.802, 3.852, -7.459], [-3.837, 3.858, -6.137], [3.814, 3.849, -6.119], [0.024, 3.845, -6.112], [-3.846, 5.77, -4.76], [0.0, 1.923, -4.76], [0.0, 5.77, -4.76], [-1.923, 1.923, -3.4], [-1.923, 5.77, -3.4], [1.923, 1.923, -3.4], [-1.923, 3.846, -2.04], [-5.77, 3.846, -2.04], [1.923, 3.846, -2.04], [3.846, 3.846, -0.68], [0.0, 3.846, -0.68], [-3.846, 3.846, -0.68], [0.0, 1.923, 0.68], [0.0, 5.77, 0.68], [-3.846, 5.77, 0.68], [-1.923, 5.77, 2.04], [1.923, 1.923, 2.04], [-1.923, 1.923, 2.04], [-5.77, 3.846, 3.4], [1.923, 3.846, 3.4], [-1.923, 3.846, 3.4], [0.0, 3.846, 4.76], [-3.846, 3.846, 4.76], [0.0, 0.0, 4.76], [-0.026, 5.773, 6.136], [-3.887, 5.771, 6.124], [0.06, 1.922, 6.116], [-1.877, 1.964, 7.398], [-1.996, 5.79, 7.474], [-5.761, 5.772, 7.586], [-1.932, 3.846, 8.799], [2.068, 3.959, 8.817], [-5.745, 3.808, 8.959], [0.001, 4.376, 9.973], [-3.771, 3.068, 10.01], [1.357, 2.247, 10.169], [0.04, 0.152, 10.33], [-1.956, 3.832, 11.396], [-0.057, 5.675, 11.892], [-4.436, 4.428, 12.034], [2.851, 3.046, 12.165], [0.422, 3.298, 12.126], [0.774, 1.027, 12.282], [-2.532, 6.186, 12.21], [-1.523, 1.593, 12.208], [1.277, 4.416, 13.95], [-5.45, 3.406, 14.064], [-0.584, 2.468, 14.107], [-3.503, 5.394, 14.184], [-3.02, 3.007, 13.94], [-1.125, 4.843, 13.98], [1.837, 1.983, 14.302], [3.702, 3.906, 14.36], [0.976, 0.911, 16.378], [-2.393, 6.2, 16.225], [-1.934, 3.786, 16.025], [-1.456, 1.366, 16.173], [2.898, 2.806, 16.406], [-4.332, 4.258, 16.217], [-0.005, 5.735, 15.998], [0.505, 3.328, 16.173], [-0.332, 2.206, 18.228], [-3.675, 7.48, 18.421], [-3.204, 5.073, 18.296], [-2.744, 2.676, 18.101], [1.598, 4.114, 18.269], [-5.608, 5.547, 18.429], [-5.128, 3.155, 18.31], [-0.809, 4.619, 18.082], [-1.618, 3.517, 20.113], [-1.118, 1.101, 20.315], [-4.495, 6.359, 20.486], [-4.014, 3.965, 20.373], [0.288, 5.408, 20.156], [0.769, 2.989, 20.33], [-6.408, 4.443, 20.511], [-2.095, 5.898, 20.381]]}}, {"contact_face": "(001)", "contact_strains_percent": [1.1, 1.1], "area_angstrom2": 74.0, "formula": "Ni52Si100Zn40", "electron_barrier_eV": 0.6, "hole_barrier_eV": 0.51, "interface_energy_J_per_m2": 0.21, "rough_electron_barriers_at_the_semiconductors_upper_and_lower_faces_from_the_field_in_its_middle_eV": [0.44, 0.77], "k_mesh": [4, 4, 1], "largest_force_eV_per_angstrom": 0.034, "relaxation_settled": true, "thickest_mixed_layer_angstrom": 2.5, "contact_atoms": 92, "contact_atoms_over_3.6_angstrom_from_the_semiconductors": 49, "structure_from_the_learned_potential": {"lattice_angstrom": [[3.846, 7.693, 0.0], [-7.693, 3.846, 0.0], [1.794, -0.295, 40.47]], "species": ["Ni", "Ni", "Ni", "Ni", "Ni", "Ni", "Ni", "Ni", "Ni", "Ni", "Zn", "Zn", "Zn", "Zn", "Zn", "Zn", "Zn", "Zn", "Zn", "Zn", "Ni", "Ni", "Ni", "Ni", "Ni", "Si", "Ni", "Si", "Si", "Si", "Si", "Si", "Ni", "Ni", "Ni", "Si", "Ni", "Si", "Si", "Si", "Si", "Si", "Si", "Si", "Si", "Si", "Si", "Si", "Si", "Si", "Si", "Si", "Si", "Si", "Si", "Si", "Si", "Si", "Si", "Si", "Si", "Si", "Si", "Si", "Si", "Si", "Si", "Si", "Si", "Si", "Si", "Si", "Si", "Si", "Si", "Si", "Si", "Si", "Si", "Si", "Si", "Si", "Si", "Si", "Si", "Si", "Si", "Si", "Si", "Si", "Si", "Si", "Si", "Si", "Si", "Si", "Si", "Si", "Si", "Si", "Si", "Si", "Si", "Si", "Si", "Si", "Si", "Si", "Si", "Si", "Si", "Si", "Si", "Si", "Si", "Si", "Si", "Si", "Si", "Si", "Ni", "Ni", "Ni", "Ni", "Si", "Si", "Si", "Si", "Si", "Ni", "Si", "Si", "Si", "Si", "Ni", "Ni", "Ni", "Ni", "Si", "Ni", "Ni", "Ni", "Zn", "Zn", "Zn", "Zn", "Zn", "Zn", "Zn", "Zn", "Zn", "Zn", "Ni", "Ni", "Ni", "Ni", "Ni", "Ni", "Ni", "Ni", "Ni", "Ni", "Zn", "Zn", "Zn", "Zn", "Zn", "Zn", "Zn", "Zn", "Zn", "Zn", "Ni", "Ni", "Ni", "Ni", "Ni", "Ni", "Ni", "Ni", "Ni", "Ni", "Zn", "Zn", "Zn", "Zn", "Zn", "Zn", "Zn", "Zn", "Zn", "Zn"], "cartesian_positions_angstrom": [[-4.73, 6.358, -17.21], [-2.119, 5.958, -17.196], [-1.671, 8.809, -17.191], [0.228, 2.974, -17.189], [0.931, 8.401, -17.182], [-4.396, 9.148, -17.188], [0.594, 5.616, -17.169], [-5.092, 3.688, -17.137], [-0.215, 0.255, -17.118], [-2.5, 3.351, -17.094], [-6.301, 5.231, -15.699], [-3.206, 7.568, -15.714], [-0.636, 7.192, -15.697], [1.858, 4.057, -15.642], [2.012, 6.866, -15.603], [-1.302, 1.876, -15.581], [-2.849, 10.236, -15.563], [-0.878, 4.466, -15.533], [-3.598, 4.917, -15.439], [-4.046, 2.186, -15.398], [-0.1, 0.279, -14.059], [-5.236, 3.974, -13.7], [-2.62, 3.367, -13.675], [-4.257, 8.112, -13.552], [0.876, 4.544, -13.465], [-5.828, 6.232, -13.421], [0.112, 6.96, -13.406], [-2.075, 7.605, -13.341], [-2.113, 1.137, -13.266], [2.337, 6.251, -13.192], [-1.28, 5.059, -13.08], [-2.858, 10.106, -12.78], [-0.576, 9.282, -12.669], [-3.543, 5.831, -12.663], [-0.325, 2.477, -12.632], [-3.892, 3.726, -11.835], [3.194, 7.66, -11.636], [-4.515, 7.693, -11.327], [0.778, 7.649, -11.296], [0.75, 3.894, -11.245], [-0.064, 1.765, -10.346], [-3.85, 5.656, -10.277], [-3.913, 9.781, -10.258], [-3.858, 1.947, -10.23], [0.093, 5.784, -10.042], [-5.815, 5.677, -8.945], [-1.964, 9.618, -8.906], [-1.903, 1.996, -8.881], [-1.944, 5.771, -8.876], [1.987, 5.803, -8.7], [-1.942, 7.704, -7.518], [-5.751, 7.622, -7.51], [-5.774, 3.819, -7.495], [-1.916, 3.875, -7.476], [1.931, 7.775, -7.453], [-0.015, 7.703, -6.131], [-3.85, 3.848, -6.126], [-3.847, 7.677, -6.128], [-7.682, 3.858, -6.113], [0.019, 3.841, -6.131], [0.0, 9.616, -4.76], [-3.846, 5.77, -4.76], [-3.846, 9.616, -4.76], [0.0, 1.923, -4.76], [0.0, 5.77, -4.76], [1.923, 5.77, -3.4], [-1.923, 1.923, -3.4], [-1.923, 5.77, -3.4], [-1.923, 9.616, -3.4], [-5.77, 5.77, -3.4], [1.923, 7.693, -2.04], [-1.923, 3.846, -2.04], [-1.923, 7.693, -2.04], [-5.77, 3.846, -2.04], [-5.77, 7.693, -2.04], [-3.846, 7.693, -0.68], [-7.693, 3.846, -0.68], [0.0, 3.846, -0.68], [0.0, 7.693, -0.68], [-3.846, 3.846, -0.68], [-3.846, 9.616, 0.68], [0.0, 1.923, 0.68], [0.0, 5.77, 0.68], [0.0, 9.616, 0.68], [-3.846, 5.77, 0.68], [-1.923, 5.77, 2.04], [-1.923, 9.616, 2.04], [-5.77, 5.77, 2.04], [1.923, 5.77, 2.04], [-1.923, 1.923, 2.04], [-1.923, 7.693, 3.4], [-5.77, 3.846, 3.4], [-5.77, 7.693, 3.4], [1.923, 7.693, 3.4], [-1.923, 3.846, 3.4], [0.0, 3.846, 4.76], [0.0, 7.693, 4.76], [-3.846, 3.846, 4.76], [-3.846, 7.693, 4.76], [-3.846, 11.539, 4.76], [-0.036, 5.769, 6.131], [0.039, 9.613, 6.095], [-3.862, 5.762, 6.139], [-3.86, 9.624, 6.137], [0.018, 1.924, 6.116], [-1.874, 9.597, 7.432], [-1.893, 1.948, 7.474], [-5.784, 5.75, 7.514], [1.877, 5.791, 7.506], [-1.955, 5.765, 7.529], [-1.969, 7.72, 8.826], [1.872, 3.845, 8.841], [1.903, 7.752, 8.85], [-5.651, 3.796, 8.847], [-1.899, 3.829, 8.912], [-3.78, 10.638, 9.801], [-0.06, 7.885, 10.162], [-3.842, 8.218, 10.16], [-3.797, 3.953, 10.365], [-0.047, 4.098, 10.38], [-5.745, 7.086, 11.056], [2.53, 8.009, 11.077], [-1.88, 2.857, 11.254], [-5.966, 3.883, 11.27], [-0.008, 6.114, 11.631], [0.213, 1.966, 11.685], [-0.216, 9.596, 11.763], [-4.035, 5.562, 12.093], [-4.109, 9.994, 12.125], [-3.899, 7.777, 12.447], [-2.003, 4.54, 12.788], [-1.851, 7.268, 13.026], [1.557, 4.541, 13.026], [-1.968, 1.407, 13.06], [1.681, 6.782, 13.064], [-2.128, 9.596, 13.093], [0.122, 0.345, 13.278], [-5.808, 6.19, 13.469], [-5.313, 3.952, 13.593], [-0.582, 3.059, 13.747], [-0.393, 5.71, 13.858], [-0.057, 8.412, 13.893], [-4.152, 7.632, 15.227], [-3.793, 10.358, 15.313], [0.491, 1.507, 15.472], [-1.072, 9.999, 15.474], [-2.228, 1.936, 15.483], [1.236, 6.894, 15.477], [-1.865, 4.562, 15.494], [0.873, 4.166, 15.488], [-1.492, 7.266, 15.557], [-4.482, 5.016, 15.574], [-2.689, 8.833, 16.986], [2.448, 5.34, 16.994], [0.097, 8.462, 17.018], [2.816, 8.014, 17.039], [-0.678, 3.026, 17.055], [-0.284, 5.719, 17.046], [-3.012, 6.157, 17.061], [-5.653, 6.548, 17.055], [-6.111, 3.789, 17.066], [-3.371, 3.438, 17.087], [0.487, 1.504, 18.603], [-3.77, 10.338, 18.637], [-4.14, 7.68, 18.644], [-4.548, 4.978, 18.613], [-2.214, 1.871, 18.603], [1.25, 6.889, 18.586], [0.881, 4.211, 18.604], [-1.098, 9.955, 18.594], [-1.451, 7.303, 18.589], [-1.827, 4.598, 18.607], [2.78, 8.044, 20.174], [2.387, 5.358, 20.196], [-5.679, 6.5, 20.189], [-6.077, 3.817, 20.183], [0.086, 8.437, 20.169], [-0.291, 5.746, 20.163], [-0.663, 3.038, 20.132], [-2.596, 8.823, 20.2], [-2.982, 6.12, 20.174], [-3.388, 3.428, 20.131], [0.462, 1.519, 21.755], [-3.781, 10.374, 21.753], [-4.124, 7.652, 21.739], [-4.528, 4.938, 21.756], [-2.202, 1.921, 21.692], [1.225, 6.893, 21.748], [0.843, 4.18, 21.726], [-1.06, 10.007, 21.74], [-1.43, 7.285, 21.743], [-1.83, 4.544, 21.691]]}, "structure_relaxed_in_r2scan": {"lattice_angstrom": [[3.846, 7.693, 0.0], [-7.693, 3.846, 0.0], [1.797, -0.301, 40.479]], "species": ["Ni", "Ni", "Ni", "Ni", "Ni", "Ni", "Ni", "Ni", "Ni", "Ni", "Zn", "Zn", "Zn", "Zn", "Zn", "Zn", "Zn", "Zn", "Zn", "Zn", "Ni", "Ni", "Ni", "Ni", "Ni", "Si", "Ni", "Si", "Si", "Si", "Si", "Si", "Ni", "Ni", "Ni", "Si", "Ni", "Si", "Si", "Si", "Si", "Si", "Si", "Si", "Si", "Si", "Si", "Si", "Si", "Si", "Si", "Si", "Si", "Si", "Si", "Si", "Si", "Si", "Si", "Si", "Si", "Si", "Si", "Si", "Si", "Si", "Si", "Si", "Si", "Si", "Si", "Si", "Si", "Si", "Si", "Si", "Si", "Si", "Si", "Si", "Si", "Si", "Si", "Si", "Si", "Si", "Si", "Si", "Si", "Si", "Si", "Si", "Si", "Si", "Si", "Si", "Si", "Si", "Si", "Si", "Si", "Si", "Si", "Si", "Si", "Si", "Si", "Si", "Si", "Si", "Si", "Si", "Si", "Si", "Si", "Si", "Si", "Si", "Si", "Si", "Ni", "Ni", "Ni", "Ni", "Si", "Si", "Si", "Si", "Si", "Ni", "Si", "Si", "Si", "Si", "Ni", "Ni", "Ni", "Ni", "Si", "Ni", "Ni", "Ni", "Zn", "Zn", "Zn", "Zn", "Zn", "Zn", "Zn", "Zn", "Zn", "Zn", "Ni", "Ni", "Ni", "Ni", "Ni", "Ni", "Ni", "Ni", "Ni", "Ni", "Zn", "Zn", "Zn", "Zn", "Zn", "Zn", "Zn", "Zn", "Zn", "Zn", "Ni", "Ni", "Ni", "Ni", "Ni", "Ni", "Ni", "Ni", "Ni", "Ni", "Zn", "Zn", "Zn", "Zn", "Zn", "Zn", "Zn", "Zn", "Zn", "Zn"], "cartesian_positions_angstrom": [[-4.73, 6.35, -17.194], [-2.135, 5.961, -17.204], [-1.674, 8.832, -17.198], [0.222, 2.972, -17.174], [0.916, 8.43, -17.168], [-4.397, 9.165, -17.176], [0.591, 5.622, -17.169], [-5.091, 3.694, -17.102], [-0.212, 0.274, -17.098], [-2.514, 3.35, -17.07], [-6.302, 5.238, -15.662], [-3.202, 7.588, -15.71], [-0.653, 7.195, -15.718], [1.849, 4.06, -15.641], [2.003, 6.878, -15.613], [-1.308, 1.89, -15.555], [-2.842, 10.242, -15.554], [-0.897, 4.487, -15.535], [-3.6, 4.926, -15.402], [-4.045, 2.184, -15.36], [-0.12, 0.254, -14.069], [-5.249, 3.951, -13.68], [-2.606, 3.37, -13.68], [-4.262, 8.13, -13.554], [0.85, 4.538, -13.456], [-5.806, 6.238, -13.392], [0.098, 6.982, -13.442], [-2.085, 7.613, -13.334], [-2.099, 1.161, -13.223], [2.304, 6.253, -13.196], [-1.302, 5.085, -13.088], [-2.876, 10.09, -12.777], [-0.566, 9.295, -12.643], [-3.561, 5.826, -12.636], [-0.284, 2.43, -12.621], [-3.867, 3.725, -11.818], [3.175, 7.652, -11.649], [-4.516, 7.682, -11.302], [0.762, 7.636, -11.31], [0.755, 3.85, -11.218], [-0.052, 1.732, -10.32], [-3.831, 5.652, -10.26], [-3.911, 9.778, -10.254], [-3.864, 1.934, -10.229], [0.092, 5.77, -10.042], [-5.806, 5.671, -8.932], [-1.969, 9.618, -8.899], [-1.902, 1.985, -8.882], [-1.936, 5.767, -8.859], [1.991, 5.796, -8.695], [-1.938, 7.705, -7.514], [-5.748, 7.616, -7.508], [-5.768, 3.817, -7.488], [-1.915, 3.861, -7.476], [1.924, 7.77, -7.453], [-0.015, 7.701, -6.128], [-3.846, 3.846, -6.122], [-3.844, 7.679, -6.126], [-7.685, 3.856, -6.112], [0.019, 3.84, -6.131], [0.0, 9.616, -4.76], [-3.846, 5.77, -4.76], [-3.846, 9.616, -4.76], [0.0, 1.923, -4.76], [0.0, 5.77, -4.76], [1.923, 5.77, -3.4], [-1.923, 1.923, -3.4], [-1.923, 5.77, -3.4], [-1.923, 9.616, -3.4], [-5.77, 5.77, -3.4], [1.923, 7.693, -2.04], [-1.923, 3.846, -2.04], [-1.923, 7.693, -2.04], [-5.77, 3.846, -2.04], [-5.77, 7.693, -2.04], [-3.846, 7.693, -0.68], [-7.693, 3.846, -0.68], [0.0, 3.846, -0.68], [0.0, 7.693, -0.68], [-3.846, 3.846, -0.68], [-3.846, 9.616, 0.68], [0.0, 1.923, 0.68], [0.0, 5.77, 0.68], [0.0, 9.616, 0.68], [-3.846, 5.77, 0.68], [-1.923, 5.77, 2.04], [-1.923, 9.616, 2.04], [-5.77, 5.77, 2.04], [1.923, 5.77, 2.04], [-1.923, 1.923, 2.04], [-1.923, 7.693, 3.4], [-5.77, 3.846, 3.4], [-5.77, 7.693, 3.4], [1.923, 7.693, 3.4], [-1.923, 3.846, 3.4], [0.0, 3.846, 4.76], [0.0, 7.693, 4.76], [-3.846, 3.846, 4.76], [-3.846, 7.693, 4.76], [-3.846, 11.539, 4.76], [-0.031, 5.77, 6.128], [0.04, 9.609, 6.092], [-3.859, 5.76, 6.142], [-3.856, 9.622, 6.138], [0.02, 1.922, 6.109], [-1.869, 9.589, 7.43], [-1.887, 1.936, 7.463], [-5.786, 5.746, 7.51], [1.878, 5.791, 7.5], [-1.948, 5.763, 7.528], [-1.961, 7.713, 8.834], [1.868, 3.846, 8.829], [1.916, 7.748, 8.848], [-5.66, 3.785, 8.836], [-1.896, 3.816, 8.89], [-3.774, 10.629, 9.818], [-0.053, 7.916, 10.181], [-3.854, 8.225, 10.147], [-3.783, 3.982, 10.342], [-0.032, 4.101, 10.355], [-5.746, 7.078, 11.057], [2.512, 7.996, 11.084], [-1.882, 2.863, 11.207], [-5.927, 3.893, 11.266], [0.009, 6.109, 11.62], [0.206, 1.963, 11.675], [-0.261, 9.65, 11.754], [-4.021, 5.56, 12.092], [-4.104, 9.998, 12.138], [-3.899, 7.779, 12.46], [-1.992, 4.521, 12.777], [-1.842, 7.269, 13.015], [1.583, 4.554, 13.035], [-1.983, 1.425, 13.021], [1.692, 6.797, 13.088], [-2.13, 9.612, 13.124], [0.118, 0.348, 13.296], [-5.819, 6.206, 13.46], [-5.312, 3.981, 13.579], [-0.594, 3.044, 13.763], [-0.371, 5.721, 13.835], [-0.068, 8.433, 13.872], [-4.166, 7.625, 15.227], [-3.801, 10.374, 15.309], [0.497, 1.52, 15.461], [-1.086, 10.011, 15.478], [-2.225, 1.928, 15.468], [1.234, 6.898, 15.477], [-1.853, 4.57, 15.47], [0.868, 4.179, 15.472], [-1.473, 7.265, 15.546], [-4.509, 5.014, 15.581], [-2.691, 8.833, 16.964], [2.439, 5.343, 16.99], [0.103, 8.463, 17.015], [2.81, 8.025, 17.037], [-0.679, 3.04, 17.043], [-0.283, 5.722, 17.056], [-3.001, 6.152, 17.05], [-5.666, 6.56, 17.053], [-6.126, 3.801, 17.076], [-3.367, 3.442, 17.064], [0.479, 1.514, 18.605], [-3.775, 10.337, 18.639], [-4.138, 7.679, 18.644], [-4.549, 4.987, 18.603], [-2.216, 1.88, 18.602], [1.25, 6.894, 18.596], [0.879, 4.218, 18.616], [-1.097, 9.958, 18.583], [-1.451, 7.306, 18.586], [-1.83, 4.598, 18.604], [2.779, 8.048, 20.181], [2.387, 5.354, 20.211], [-5.679, 6.497, 20.203], [-6.076, 3.823, 20.181], [0.078, 8.442, 20.178], [-0.298, 5.752, 20.182], [-0.661, 3.049, 20.128], [-2.593, 8.832, 20.205], [-2.977, 6.125, 20.177], [-3.401, 3.437, 20.114], [0.46, 1.521, 21.769], [-3.782, 10.383, 21.77], [-4.117, 7.65, 21.754], [-4.523, 4.936, 21.769], [-2.205, 1.937, 21.686], [1.225, 6.895, 21.756], [0.84, 4.172, 21.743], [-1.06, 10.024, 21.748], [-1.437, 7.294, 21.757], [-1.842, 4.534, 21.696]]}}, {"contact_face": "(111)", "contact_strains_percent": [3.4, 1.1], "area_angstrom2": 59.2, "formula": "Ni35Si64Zn28", "electron_barrier_eV": 0.52, "hole_barrier_eV": 0.6, "interface_energy_J_per_m2": 0.24, "depth_of_the_deepest_atom_whose_bonding_differs_from_the_bulks_angstrom": 5.4, "k_mesh": [4, 4, 1], "largest_force_eV_per_angstrom": 0.051, "relaxation_settled": true, "thickest_mixed_layer_angstrom": 1.5, "contact_atoms": 63, "contact_atoms_over_3.6_angstrom_from_the_semiconductors": 36, "structure_from_the_learned_potential": {"lattice_angstrom": [[7.693, 0.0, 0.0], [0.0, 7.693, 0.0], [0.477, -2.061, 33.223]], "species": ["Ni", "Ni", "Ni", "Ni", "Zn", "Zn", "Zn", "Zn", "Ni", "Ni", "Ni", "Ni", "Zn", "Zn", "Zn", "Zn", "Ni", "Ni", "Ni", "Ni", "Si", "Si", "Si", "Si", "Ni", "Si", "Si", "Si", "Si", "Ni", "Si", "Si", "Si", "Si", "Si", "Si", "Si", "Si", "Si", "Si", "Si", "Si", "Si", "Si", "Si", "Si", "Si", "Si", "Si", "Si", "Si", "Si", "Si", "Si", "Si", "Si", "Si", "Si", "Si", "Si", "Si", "Si", "Si", "Si", "Si", "Si", "Si", "Si", "Si", "Si", "Si", "Si", "Si", "Si", "Si", "Si", "Si", "Si", "Ni", "Si", "Si", "Si", "Si", "Si", "Si", "Si", "Si", "Ni", "Ni", "Ni", "Ni", "Zn", "Zn", "Zn", "Zn", "Ni", "Ni", "Ni", "Ni", "Zn", "Zn", "Zn", "Zn", "Ni", "Ni", "Ni", "Ni", "Zn", "Zn", "Zn", "Zn", "Ni", "Ni", "Ni", "Ni", "Zn", "Zn", "Zn", "Zn", "Ni", "Ni", "Ni", "Ni", "Zn", "Zn", "Zn", "Zn"], "cartesian_positions_angstrom": [[3.084, 6.757, -14.331], [3.087, 2.91, -14.292], [6.915, 0.975, -14.252], [6.907, 4.838, -14.242], [1.607, 4.814, -13.49], [1.614, 1.005, -13.483], [5.467, 2.902, -13.458], [5.427, 6.765, -13.414], [0.129, 6.759, -12.626], [3.997, 4.808, -12.634], [0.12, 2.894, -12.602], [3.986, 1.004, -12.604], [2.547, 6.741, -12.017], [2.586, 2.937, -11.853], [6.385, 4.882, -11.806], [6.415, 0.93, -11.794], [1.052, 4.815, -11.04], [1.118, 1.022, -11.012], [5.056, 2.89, -11.009], [4.756, 6.814, -10.905], [3.874, 4.862, -10.373], [-0.018, 2.886, -10.337], [0.094, 6.744, -10.327], [3.805, 1.139, -10.317], [2.396, 7.068, -9.636], [5.894, 6.229, -8.993], [1.895, 5.04, -8.981], [1.858, 1.612, -8.902], [5.859, 2.264, -8.885], [3.696, 3.145, -8.866], [5.722, 4.197, -7.609], [5.815, 0.282, -7.497], [1.963, 7.435, -7.449], [1.858, 3.495, -7.348], [3.857, 3.846, -6.144], [3.886, 0.019, -6.131], [-0.114, 3.838, -6.116], [0.024, -0.013, -6.137], [3.846, 5.77, -4.76], [3.846, 1.923, -4.76], [0.0, 5.77, -4.76], [0.0, 1.923, -4.76], [5.77, 1.923, -3.4], [5.77, 5.77, -3.4], [1.923, 1.923, -3.4], [1.923, 5.77, -3.4], [5.77, 3.846, -2.04], [5.77, 7.693, -2.04], [1.923, 3.846, -2.04], [1.923, 7.693, -2.04], [0.0, 0.0, -0.68], [0.0, 3.846, -0.68], [3.846, 0.0, -0.68], [3.846, 3.846, -0.68], [0.0, 1.923, 0.68], [0.0, 5.77, 0.68], [3.846, 1.923, 0.68], [3.846, 5.77, 0.68], [1.923, 5.77, 2.04], [1.923, 1.923, 2.04], [5.77, 5.77, 2.04], [5.77, 1.923, 2.04], [1.923, 7.693, 3.4], [1.923, 3.846, 3.4], [5.77, 7.693, 3.4], [5.77, 3.846, 3.4], [3.846, 3.846, 4.76], [3.846, 0.0, 4.76], [0.0, 3.846, 4.76], [0.0, 0.0, 4.76], [3.793, 5.774, 6.119], [3.943, 1.929, 6.109], [7.657, 5.754, 6.126], [7.717, 1.931, 6.15], [5.709, 5.437, 7.44], [1.873, 6.037, 7.482], [2.034, 2.171, 7.452], [5.785, 1.512, 7.563], [7.704, 2.431, 8.588], [5.634, 3.471, 8.851], [1.896, 4.167, 8.851], [1.89, 0.361, 8.879], [5.638, 7.183, 8.912], [7.719, 4.645, 10.24], [3.801, 2.83, 10.242], [3.776, 6.651, 10.255], [7.666, 0.809, 10.249], [6.601, 2.798, 10.869], [6.649, 6.607, 10.866], [2.765, 0.874, 10.911], [2.713, 4.706, 10.904], [5.132, 0.847, 11.692], [5.116, 4.708, 11.685], [1.284, 6.636, 11.729], [1.269, 2.766, 11.747], [7.555, 4.714, 12.5], [3.702, 2.765, 12.5], [7.548, 0.861, 12.504], [3.7, 6.61, 12.511], [6.076, 2.781, 13.318], [6.075, 6.619, 13.324], [2.222, 0.851, 13.354], [2.22, 4.695, 13.354], [4.612, 0.848, 14.13], [4.61, 4.694, 14.126], [0.754, 6.619, 14.157], [0.749, 2.775, 14.171], [3.147, 6.621, 14.939], [6.992, 0.85, 14.945], [3.15, 2.772, 14.934], [6.989, 4.698, 14.952], [5.539, 2.769, 15.728], [1.686, 4.693, 15.753], [5.537, 6.621, 15.736], [1.682, 0.85, 15.754], [4.081, 0.85, 16.533], [0.221, 2.774, 16.571], [4.09, 4.696, 16.518], [0.226, 6.617, 16.561], [6.459, 4.696, 17.381], [2.622, 6.62, 17.34], [6.462, 0.844, 17.359], [2.624, 2.77, 17.338], [5.016, 2.771, 18.144], [1.159, 4.695, 18.16], [5.01, 6.622, 18.157], [1.151, 0.848, 18.166]]}, "structure_relaxed_in_r2scan": {"lattice_angstrom": [[7.693, 0.0, 0.0], [0.0, 7.693, 0.0], [0.441, -2.032, 33.265]], "species": ["Ni", "Ni", "Ni", "Ni", "Zn", "Zn", "Zn", "Zn", "Ni", "Ni", "Ni", "Ni", "Zn", "Zn", "Zn", "Zn", "Ni", "Ni", "Ni", "Ni", "Si", "Si", "Si", "Si", "Ni", "Si", "Si", "Si", "Si", "Ni", "Si", "Si", "Si", "Si", "Si", "Si", "Si", "Si", "Si", "Si", "Si", "Si", "Si", "Si", "Si", "Si", "Si", "Si", "Si", "Si", "Si", "Si", "Si", "Si", "Si", "Si", "Si", "Si", "Si", "Si", "Si", "Si", "Si", "Si", "Si", "Si", "Si", "Si", "Si", "Si", "Si", "Si", "Si", "Si", "Si", "Si", "Si", "Si", "Ni", "Si", "Si", "Si", "Si", "Si", "Si", "Si", "Si", "Ni", "Ni", "Ni", "Ni", "Zn", "Zn", "Zn", "Zn", "Ni", "Ni", "Ni", "Ni", "Zn", "Zn", "Zn", "Zn", "Ni", "Ni", "Ni", "Ni", "Zn", "Zn", "Zn", "Zn", "Ni", "Ni", "Ni", "Ni", "Zn", "Zn", "Zn", "Zn", "Ni", "Ni", "Ni", "Ni", "Zn", "Zn", "Zn", "Zn"], "cartesian_positions_angstrom": [[3.077, 6.751, -14.354], [3.08, 2.892, -14.314], [6.906, 0.96, -14.282], [6.902, 4.832, -14.264], [1.594, 4.796, -13.514], [1.596, 0.993, -13.508], [5.452, 2.886, -13.496], [5.41, 6.748, -13.446], [0.102, 6.735, -12.646], [3.968, 4.797, -12.661], [0.076, 2.882, -12.606], [3.968, 0.985, -12.633], [2.535, 6.717, -12.028], [2.569, 2.922, -11.874], [6.365, 4.866, -11.839], [6.405, 0.903, -11.835], [1.028, 4.784, -11.083], [1.086, 0.995, -11.063], [5.082, 2.855, -11.063], [4.763, 6.81, -10.951], [3.896, 4.848, -10.401], [-0.057, 2.869, -10.326], [0.067, 6.71, -10.35], [3.733, 1.114, -10.359], [2.317, 7.074, -9.642], [5.886, 6.199, -9.007], [1.915, 5.019, -9.037], [1.781, 1.608, -8.927], [5.792, 2.263, -8.901], [3.587, 3.073, -9.015], [5.747, 4.177, -7.593], [5.793, 0.269, -7.52], [1.937, 7.462, -7.456], [1.894, 3.523, -7.364], [3.876, 3.863, -6.132], [3.87, 0.019, -6.138], [-0.086, 3.834, -6.119], [-0.0, -0.014, -6.14], [3.846, 5.77, -4.76], [3.846, 1.923, -4.76], [0.0, 5.77, -4.76], [0.0, 1.923, -4.76], [5.77, 1.923, -3.4], [5.77, 5.77, -3.4], [1.923, 1.923, -3.4], [1.923, 5.77, -3.4], [5.77, 3.846, -2.04], [5.77, 7.693, -2.04], [1.923, 3.846, -2.04], [1.923, 7.693, -2.04], [0.0, 0.0, -0.68], [0.0, 3.846, -0.68], [3.846, 0.0, -0.68], [3.846, 3.846, -0.68], [0.0, 1.923, 0.68], [0.0, 5.77, 0.68], [3.846, 1.923, 0.68], [3.846, 5.77, 0.68], [1.923, 5.77, 2.04], [1.923, 1.923, 2.04], [5.77, 5.77, 2.04], [5.77, 1.923, 2.04], [1.923, 7.693, 3.4], [1.923, 3.846, 3.4], [5.77, 7.693, 3.4], [5.77, 3.846, 3.4], [3.846, 3.846, 4.76], [3.846, 0.0, 4.76], [0.0, 3.846, 4.76], [0.0, 0.0, 4.76], [3.812, 5.776, 6.115], [3.931, 1.929, 6.112], [7.673, 5.753, 6.134], [7.724, 1.918, 6.151], [5.718, 5.469, 7.459], [1.903, 5.975, 7.501], [2.011, 2.096, 7.459], [5.807, 1.579, 7.552], [7.771, 2.661, 8.738], [5.627, 3.497, 8.867], [1.962, 4.108, 8.875], [1.942, 0.288, 8.896], [5.681, 7.246, 8.913], [7.743, 4.646, 10.254], [3.824, 2.853, 10.254], [3.817, 6.691, 10.267], [7.724, 0.865, 10.244], [6.542, 2.822, 10.953], [6.67, 6.634, 10.88], [2.754, 0.904, 10.954], [2.704, 4.748, 10.941], [5.131, 0.863, 11.724], [5.112, 4.752, 11.712], [1.287, 6.661, 11.765], [1.261, 2.793, 11.77], [7.572, 4.744, 12.518], [3.725, 2.794, 12.513], [7.566, 0.88, 12.511], [3.71, 6.641, 12.528], [6.082, 2.805, 13.36], [6.091, 6.643, 13.338], [2.227, 0.873, 13.386], [2.233, 4.714, 13.382], [4.615, 0.863, 14.151], [4.615, 4.721, 14.149], [0.761, 6.639, 14.186], [0.755, 2.8, 14.193], [3.144, 6.635, 14.958], [6.991, 0.874, 14.956], [3.149, 2.785, 14.95], [6.984, 4.723, 14.97], [5.521, 2.793, 15.755], [1.67, 4.703, 15.777], [5.521, 6.648, 15.751], [1.664, 0.866, 15.784], [4.062, 0.872, 16.555], [0.204, 2.785, 16.59], [4.068, 4.716, 16.538], [0.207, 6.63, 16.58], [6.438, 4.705, 17.394], [2.598, 6.646, 17.357], [6.446, 0.857, 17.37], [2.601, 2.795, 17.358], [4.981, 2.782, 18.165], [1.123, 4.716, 18.184], [4.978, 6.633, 18.168], [1.114, 0.868, 18.199]]}}], "notes_on_the_results": {"notes": ["the chemical potentials given are in the middle of the range that the two crystals allow; the search could add or remove atoms at those, as if from a reservoir, and the interface energy includes what that gained; had the two crystals been their only source, with pure elements left over, the same cells would give about 0.5 J/m², or less if those elements reacted in turn", "in all of its cells the two crystals have mixed, so the interface isn't abrupt: the barrier there is that of the mixed layer found, and not of the contact's own crystal and face, and the interface energy includes the heat of that reaction, as far as this thin cell and short search let it go"]}, "run_times": ["structure search with the learned potential PET-MAD, 7 runs (106 to 216 atoms): 441 to 1,055 s each on 16 vCPUs (AMD EPYC, Intel Xeon).", "r²SCAN relaxation in our DFT code, 4 runs (106 to 192 atoms): 78 to 155 s each on 16 vCPUs (AMD EPYC, Intel Xeon).", "r²SCAN single point in our DFT code (152 atoms): 640 s on 16 vCPUs (AMD EPYC).", "r²SCAN single point in our DFT code, 3 runs (106 to 192 atoms): 112 to 280 s each on 16 vCPUs (AMD EPYC)."]}